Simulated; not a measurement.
{"formula": "Y8SnSb5", "space_group": "I-4", "property": "electric field gradients and quadrupole couplings", "method": {"name": "r²SCAN+rVV10", "program": "dft", "known_error": "In our tests on 74 crystals, none a known magnet or with a U, 83 quadrupole couplings lay typically 10% from the measured ones, but small ones can be far off, and in four salts with nearly degenerate d orbitals Fe's Mössbauer splittings were mostly 1.6 to 3 times too large."}, "notes": ["The gradients are for atoms at rest. Vzz is the tensor's principal value of largest size. A coupling is the size of eQVzz/h, for the isotope's tabulated quadrupole moment Q (Stone, IAEA, INDC(NDS)-0833, 2021). A site's number counts its element's sites in the structure's order.", "Spin–orbit coupling is left out, which can move the gradients at and beside Sn and Sb. In our tests it moved some heavy elements' by next to nothing, and Bi's in Bi₂Se₃ by over half.", "The gradients are those of the magnetic state, whose order, uneven filling of the orbitals or slight distortion can give a site a gradient or an asymmetry that the structure's symmetry forbids. Where it makes a site's atoms differ, the largest is given. An NQR line leaves out the hyperfine field of that order, which would split it."], "caution": "Some of these results are doubtful; see the notes after them.", "structure": {"cell": {"a": 9.197, "c": 9.213}, "sites": [["Y", "8g", 0.0715, 0.1774, 0.3018], ["Y", "8g", 0.0723, 0.3206, 0.9466], ["Sn", "2a", 0, 0, 0], ["Sb", "2c", 0, 0.5, 0.25], ["Sb", "8g", 0.1241, 0.2502, 0.624]], "relaxed_in": "r²SCAN+rVV10", "starting_structure": "a calculated one from the Alexandria database"}, "values": {"sites": {"Y1": {"Vzz_1e21_V_per_m2": -1.64, "asymmetry": 0.4}, "Y2": {"Vzz_1e21_V_per_m2": -1.21, "asymmetry": 0.58}, "Sn": {"Vzz_1e21_V_per_m2": 5.46, "asymmetry": 0.0}, "Sb1": {"Vzz_1e21_V_per_m2": 8.28, "asymmetry": 0.0, "Vzz_axis": "along c", "isotope": "121Sb", "quadrupole_coupling_size_MHz": 109, "highest_NQR_line_MHz": 32.6}, "Sb2": {"Vzz_1e21_V_per_m2": 8.12, "asymmetry": 0.04, "Vzz_axis": "at right angles to c", "isotope": "121Sb", "quadrupole_coupling_size_MHz": 107, "highest_NQR_line_MHz": 32.0}}}, "ground_state": {"method": "r²SCAN+rVV10", "program": "dft", "energy_above_hull_meV_per_atom": 40, "magnetic_order": "ferromagnetic"}, "notes_on_the_results": {"notes": ["By Löwdin's projections, Sb1's p orbital along the axis of Vzz holds 1.29 electrons, and the two across it 1.32 each on average; Sb2's p orbital along the axis of Vzz holds 1.28 electrons, and the two across it 1.32 each on average. These counts move charge from anions to cations, so they compare only between sites with like neighbours, and to about 0.03 electron. In our tests an imbalance of under 0.2 electron followed the gradient poorly.", "At Y1, Y2 and Sn, a coarser mesh of k-points may change the gradient by up to a quarter, or by 0.04 × 10²¹ V/m² where it is small.", "The remaining notes are on the crystal's structure and ground state.", "DFT often gives a metal weak moments that the real one lacks, so this one's may not be real."]}, "run_times": {"this_property": ["r²SCAN+rVV10 single point with electric field gradients, 2 runs (14 atoms, spin-polarised): 1.8 min (256 k-points) and 2.6 min (500 k-points) on 16 vCPUs (AMD EPYC).", "r²SCAN+rVV10 single point (14 atoms, 256 k-points, spin-polarised): 1.7 min on 16 vCPUs (AMD EPYC).", "Together these used 98 vCPU-minutes."]}}